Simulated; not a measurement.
{"formula": "CsAuCl4", "space_group": "C2/c", "property": "lattice thermal conductivity", "of": {"temperature_K": 600}, "method": {"name": "the phonons' Boltzmann equation with three-phonon, four-phonon and isotope scattering, and wave-like tunnelling between branches, on forces from r²SCAN+rVV10", "program": "The DFT code, phono3py 4.13 and FourPhonon 1.3, with our own scripts for the force constants", "known_error": "In our tests near 300 K, some in PBEsol, crystals that were too anharmonic for this method or had imaginary modes came out at 0.3 to 4 times the measured value."}, "notes": ["The crystal is taken as perfectly ordered, and any mixing of its elements on one kind of site, as in a solid solution, would usually lower the conductivity, and greatly if their masses differ widely.", "An element's sites are numbered in the order in which the structure lists them.", "Wavevectors q are in the reciprocal axes of the conventional cell.", "The values leave out spin–orbit coupling.", "The remaining notes are on the crystal's structure and ground state.", "In our tests on compounds of Rh, Ir, Pd, Pt or Au with oxygen or a halogen, the gap in r²SCAN+rVV10 was typically 30 to 50% narrower than HSE06's, which may itself be too wide."], "caution": "Some of these results are doubtful; see the notes after them.", "values": {"conductivity_W_per_m_K": null}, "structure": {"cell": {"a": 13.476, "b": 6.176, "c": 9.123, "beta": 107.97}, "sites": [["Cs", "4e", 0, 0.158, 0.25], ["Au", "4c", 0.25, 0.25, 0], ["Cl", "8f", 0.0782, 0.3471, 0.9414], ["Cl", "8f", 0.2172, 0.0507, 0.6283]], "relaxed_in": "r²SCAN+rVV10", "starting_structure": "a calculated one from the Materials Project"}, "ground_state": {"method": "r²SCAN+rVV10", "program": "dft", "energy_above_hull_meV_per_atom": 0, "magnetic_order": "none"}, "notes_on_the_results": {"notes": ["The conductivity isn't settled, since at 600 K the calculated widths of its phonons are on average 28.0% of their frequencies, counting none as over 100%, and we trust this perturbation theory only up to 8%. Without four-phonon scattering, whose calculated rates are unsure once they are so high, the mean width would be 13.4%. The fitted force constants give no imaginary phonon.", "The solution itself came to 0.25 W/(m K), as a mean over directions. That and the figures below may be far off, and count as no values. In our tests, crystals that were too anharmonic mostly came out at 0.4 to 0.9 times their measured conductivities, but CuI at 4 times. The force constants were fitted to the forces in 118 randomly displaced supercells, with Born charges found by perturbation theory with r²SCAN.", "By direction, the solution came to 0.32 W/(m K) along a, 0.27 along b and 0.18 along c, and its principal values are 0.16, 0.27 and 0.32. The lowest lies 3° from the normal to a and b.", "The heat capacity is 1.35 MJ/(m³ K). In displacements as large as classical thermal motion's, the cubic forces are 29% of the harmonic ones. The strongest bonds set that figure, which says little of a loosely held atom. Over all the modes, most of which carry little heat, the phonons' widths are on average 28.0% of their frequencies, and would be 13.4% without four-phonon scattering. Four-phonon collisions make 45% of the scattering of those that carry the heat.", "Half of the heat is carried by phonons below 20 cm⁻¹, and nine tenths below 81, in a spectrum that reaches 371 and whose widest gap runs from 184 to 308. Half is carried by free paths of over 1.1 nm, in modes that hold 1.4% of the heat capacity. Half is carried by phonons that are faster than 1.1 km/s, and half by those that live longer than 1.0 ps. These medians follow whichever modes still carry the heat, so more scattering can raise them. Those figures are of the mean over directions. In the worst one, half of the heat is carried by modes that hold 1.2% of the heat capacity, and the carriers' velocities have a median component that way of 0.67 km/s, and their lifetimes a median of 0.66 ps. In the best, those are 0.83%, 0.88 km/s and 0.93 ps.", "By frequency, in steps of 20 cm⁻¹ from zero, the shares of the heat are 50, 23, 11, 5, 4 and 1%, with 5% above 120. By branch, counted from the lowest at each wavevector, the first 6 carry 19, 20, 25, 6, 4 and 3%, and the other 30 together 24%.", "These are the 8 modes with the largest shares of the heat on this mesh of 770 wavevectors, each with its number of equivalent wavevectors, its frequency, speed and lifetime, and their joint share: branch 3 at q = (0, 1/11, 0), ×2, 11 cm⁻¹, 2.1 km/s, 9.7 ps, 3.7%; branch 3 at q = (1/5, 0, 0), ×2, 12 cm⁻¹, 2.5 km/s, 4.6 ps, 2.5%; branch 3 at q = (1/5, 1/11, −1/7), ×4, 19 cm⁻¹, 2.2 km/s, 3.3 ps, 2.3%; branch 3 at q = (1/5, 0, −1/7), ×2, 16 cm⁻¹, 2.6 km/s, 3.5 ps, 2.2%; branch 3 at q = (1/5, 1/11, 0), ×4, 16 cm⁻¹, 2.1 km/s, 3.4 ps, 2.2%; branch 1 at q = (0, 0, 1/7), ×2, 4 cm⁻¹, 1.5 km/s, 8.3 ps, 1.8%; branch 2 at q = (0, 1/11, 0), ×2, 7 cm⁻¹, 1.4 km/s, 11 ps, 1.7%; branch 3 at q = (0, 1/11, 1/7), ×4, 16 cm⁻¹, 2.1 km/s, 2.2 ps, 1.5%. The modes nearest Γ also stand for the longer waves that the mesh misses, so their shares, and those of the lowest frequencies, depend on the mesh. The four-phonon rates are sampled at random, so the lifetime and share of a mode that is scattered mostly that way can be far off.", "It would be 24% higher without four-phonon scattering, the same with one isotope of each element, and the same by relaxation times, which treat every collision as resisting the flow. Tunnelling between modes gives 75% of it, or 0.19 W/(m K), which is left out of the shares of the heat above. Our own correction for the longest sound waves, which phono3py's mesh samples poorly, gives 3% of the conductivity. In grains of 100 nm, whose walls scatter every phonon, it is 0.25 W/(m K), or 100% as much. That includes 0.19 W/(m K) of tunnelling, which was calculated again with the walls' scattering added to the modes' widths. Of the heat in those grains, tunnelling aside, half is carried below 21 cm⁻¹ and nine tenths below 82, and the lowest three branches carry 62%. With tunnelling, the conductivity within such a grain is 0.32 W/(m K) along a, 0.27 along b and 0.18 along c. Tunnelling isn't calculated again for the mean values without four-phonon scattering and with one isotope of each element, but is held at 0.19 W/(m K).", "By the fitted force constants, the lowest optical mode at Γ is 31 cm⁻¹, moving the atoms mostly along a, with 59% of its kinetic energy on Au and 41% on Cl (22% on Cl1 and 19% on Cl2); and the lowest mode of the waves that double the cell, at q = (1, 0, 1/2), is 14 cm⁻¹, with 38% of its kinetic energy on Cl (20% on Cl1 and 18% on Cl2), 36% on Cs and 26% on Au. Under 40 cm⁻¹ the fit can be off by tens of cm⁻¹, and can hide a weak instability. A mode can be low because its atoms are heavy, so these shares needn't show which atom is held most loosely.", "At 600 K its phonons are strongly damped. Heat then also shifts their frequencies, which is left out, and can change the value by a third or more.", "A separate calculation of its harmonic spectrum, by frozen waves, found no imaginary mode at its own wavevectors.", "The remaining notes are on the crystal's structure and ground state.", "Learned potentials relaxed some other structures of this formula and put them higher, and DFT didn't calculate them, so one may still be lower."]}, "run_times": {"this_property": ["Drawing of randomly displaced supercells: 1 s on 4 vCPUs (AMD EPYC).", "r²SCAN+rVV10 single point, 94 runs: from 9 s (60 atoms, 4 k-points) to 22 s (60 atoms, 6 k-points) on 16 vCPUs (AMD EPYC), summing to 20 min.", "r²SCAN+rVV10 single point, 28 runs: from 17 s to 33 s (both of those: 36 atoms, 4 k-points) on 4 vCPUs (AMD EPYC), summing to 12 min.", "r²SCAN DFPT permittivity and Born charges with their ground state (12 atoms, 48 k-points, further k-points of its own for the field's response): 20 s on 16 vCPUs (AMD EPYC).", "phono3py and FourPhonon, phonon Boltzmann transport with three-phonon scattering and randomly sampled four-phonon processes, after a fit of force constants to given forces (12 atoms, 770 three-phonon q-points): 5.4 min on 16 vCPUs (AMD EPYC).", "Together these used 7.7 vCPU-hours."]}}